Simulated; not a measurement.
{"material": "Bi on GaSb(001)", "family": "semiconductors under one contact", "design": {"semiconductor": "GaSb", "face": "(001)", "contact": "Bi"}, "name": "Bi on GaSb(001)", "semiconductor": "GaSb", "semiconductor_face": "(001)", "contact": "Bi", "contact_structure": "arsenic type", "contact_space_group": "R-3m", "spin": "none, so any magnetic order is left out", "terminating_element": null, "segregated_element": null, "method": "Periodic cells of alternating semiconductor and contact, each with two interfaces and its own orientation of the contact, which takes the strain. The learned potential PET-MAD chose each cell's endings and arrangement. Our DFT code then relaxed all but the semiconductor's middle in r²SCAN (PAW, 480 eV). A barrier joins r²SCAN's Fermi level to the bulk's HSE06 band edges through the electrostatic potential in that middle, with spin–orbit coupling in the valence edge. It and the interface energy are means of the cell's two interfaces. The interface energy is against the bulk semiconductor and the strained contact, whose strain energy is the learned potential's, at the chemical potentials given, which are in the middle of any range that is left free, and against the pure element for any added atoms. That with no reservoir has each cell at the potentials that favour it least, of those that the two crystals allow. A relaxation has settled once its forces are under 0.12 eV/Å and the next step promises under 0.03 eV, or once they are under 0.35 eV/Å and two steps have gained under 0.03 eV.", "check_against_measurements": {"summary": "The calculated electron barriers were compared with 84 published values, for cleanly laid metals and a few silicides on 16 semiconductors, and their difference between two semiconductors under one contact was 0.42 eV off (root mean square), or 0.38 eV without two partly finished cases. Diamond, SiC, GaN and ZnO were then set aside, as their barriers had been 0.6 to 1.2 eV off in separate checks of changing the contact, and on the other eleven it was 0.30 eV off, against 0.58 eV for predicting none, with barriers that were 0.16 eV too low on average, and nearly 0.4 eV on ZnS, ZnTe and CdTe. The difference between two contacts on one III–V crystal was worse than predicting none, and so was that between two nitrides or other such compounds on Si or Ge. On Ge, counting a later comparison, six of the seven contacts that were calculated under 0.35 eV measure 0.49 to 0.60. The ordered alloys, InAs, GaSb, AlSb, AlP, BP, BAs, BeTe, CdSe, the polar faces of CdS, compound contacts on any of these but Si and Ge, hole barriers, interface energies and the effect of changing the face are unchecked.", "properties": {"electron barrier": {"bar": "missed, with an error in a change of 0.42 eV, against a bar of 0.40 and 1.50 for predicting no change, once two partly finished cases are counted", "least_change_taken_as_resolved": "0.45 eV"}}, "failed": {"a barrier's change between two contacts on one III–V crystal": "an error in a change of 0.22 eV, against a bar of 0.40 and 0.17 for predicting no change", "a barrier's change between two nitrides or other such compounds on Si or Ge": "an error in a change of 0.36 eV, against a bar of 0.40 and 0.26 for predicting no change"}}, "notes": ["with one cell, the barrier is that of the arrangement found, and another search could give a different one", "every interface is clean and at 0 K; the search lets the outer 3 to 4 Å of each crystal mix, which for a reactive metal can take up most or all of the contact, as that may be only 11 Å thick", "the search is short and can miss the lowest arrangement, and the barriers have no image lowering or band bending", "the k-mesh is shifted to leave out the zone's centre, so states at a band's very edge aren't sampled; a negative barrier means that the Fermi level lies in the band, and its size is rough", "VASP supplied the band edges' small steps from the k-mesh to the true extrema, and the spin–orbit shift"], "caution": "Some of these results are doubtful; see the notes after them.", "electron_barrier_eV": 0.36, "hole_barrier_eV": 0.18, "hse06_band_gap_eV": 0.54, "interface_energy_J_per_m2": 0.48, "interface_energy_with_no_reservoir_J_per_m2": 0.48, "values_are": "means over the cells", "cells_without_a_result": 0, "barrier_standard_error_eV": 0.3, "barrier_standard_error_is": "from the difference between a cell's two interfaces", "chemical_potentials_against_the_elements_eV": {"Ga": -0.23, "Sb": -0.23, "Bi": 0.0}, "cells": [{"contact_face": "(10-11)", "contact_strains_percent": [-0.1, -4.3], "area_angstrom2": 75.2, "formula": "Bi32Ga32Sb32", "electron_barrier_eV": 0.36, "hole_barrier_eV": 0.18, "interface_energy_J_per_m2": 0.48, "rough_electron_barriers_at_the_semiconductors_upper_and_lower_faces_from_the_field_in_its_middle_eV": [0.66, 0.07], "k_mesh": [4, 4, 1], "largest_force_eV_per_angstrom": 0.069, "relaxation_settled": true, "thickest_mixed_layer_angstrom": 0.0, "contact_atoms": 32, "contact_atoms_over_3.6_angstrom_from_the_semiconductors": 24, "structure_from_the_learned_potential": {"lattice_angstrom": [[8.672, 0.0, 0.0], [0.0, 8.672, 0.0], [-0.34, 2.136, 40.438]], "species": ["Bi", "Bi", "Bi", "Bi", "Bi", "Bi", "Bi", "Bi", "Sb", "Sb", "Sb", "Sb", "Ga", "Ga", "Ga", "Ga", "Sb", "Sb", "Sb", "Sb", "Ga", "Ga", "Ga", "Ga", "Sb", "Sb", "Sb", "Sb", "Ga", "Ga", "Ga", "Ga", "Sb", "Sb", "Sb", "Sb", "Ga", "Ga", "Ga", "Ga", "Sb", "Sb", "Sb", "Sb", "Ga", "Ga", "Ga", "Ga", "Sb", "Sb", "Sb", "Sb", "Ga", "Ga", "Ga", "Ga", "Sb", "Sb", "Sb", "Sb", "Ga", "Ga", "Ga", "Ga", "Sb", "Sb", "Sb", "Sb", "Ga", "Ga", "Ga", "Ga", "Bi", "Bi", "Bi", "Bi", "Bi", "Bi", "Bi", "Bi", "Bi", "Bi", "Bi", "Bi", "Bi", "Bi", "Bi", "Bi", "Bi", "Bi", "Bi", "Bi", "Bi", "Bi", "Bi", "Bi"], "cartesian_positions_angstrom": [[3.661, 4.272, -14.161], [3.664, 0.082, -14.159], [7.678, 2.18, -14.217], [8.159, 6.514, -13.949], [1.27, 3.778, -12.376], [1.271, 0.579, -12.372], [5.606, 2.169, -11.962], [5.802, 6.505, -11.954], [6.575, 0.014, -10.088], [6.581, 4.328, -10.088], [2.278, 7.994, -9.882], [2.281, 5.017, -9.879], [0.103, 4.405, -8.467], [0.101, 8.607, -8.47], [4.466, 8.633, -8.454], [4.474, 4.376, -8.453], [4.372, 6.505, -6.865], [4.326, 2.168, -6.958], [-0.043, 6.507, -6.865], [0.025, 2.169, -6.989], [6.504, 2.168, -5.366], [6.504, 6.504, -5.366], [2.168, 2.168, -5.366], [2.168, 6.504, -5.366], [6.504, 4.336, -3.833], [6.504, 8.672, -3.833], [2.168, 4.336, -3.833], [2.168, 8.672, -3.833], [0.0, 0.0, -2.3], [0.0, 4.336, -2.3], [4.336, 0.0, -2.3], [4.336, 4.336, -2.3], [0.0, 2.168, -0.766], [0.0, 6.504, -0.766], [4.336, 2.168, -0.766], [4.336, 6.504, -0.766], [2.168, 6.504, 0.766], [2.168, 2.168, 0.766], [6.504, 6.504, 0.766], [6.504, 2.168, 0.766], [2.168, 8.672, 2.3], [2.168, 4.336, 2.3], [6.504, 8.672, 2.3], [6.504, 4.336, 2.3], [4.336, 4.336, 3.833], [4.336, 0.0, 3.833], [0.0, 4.336, 3.833], [0.0, 0.0, 3.833], [4.336, 6.504, 5.366], [4.336, 2.168, 5.366], [0.0, 6.504, 5.366], [0.0, 2.168, 5.366], [6.504, 2.13, 6.898], [6.504, 6.538, 6.899], [2.167, 2.18, 6.916], [2.167, 6.488, 6.915], [6.517, 4.333, 8.346], [2.158, 8.67, 8.444], [2.169, 4.334, 8.467], [6.504, 8.671, 8.496], [4.416, 4.33, 9.923], [8.605, 4.331, 9.948], [4.294, 8.666, 10.028], [0.032, 8.668, 10.044], [4.316, 6.448, 11.514], [4.316, 2.212, 11.515], [8.622, 6.455, 11.543], [8.624, 2.206, 11.544], [2.128, 5.598, 12.829], [2.128, 3.07, 12.832], [6.44, 2.192, 13.126], [6.438, 6.469, 13.126], [6.973, 8.669, 14.739], [6.782, 4.332, 14.816], [2.637, 1.836, 15.221], [2.636, 6.817, 15.226], [4.26, 4.321, 16.516], [4.833, 8.654, 16.892], [0.163, 2.16, 16.889], [0.163, 6.481, 16.895], [1.335, 4.322, 18.745], [5.746, 6.321, 18.724], [1.224, 8.661, 18.754], [5.744, 2.322, 18.723], [7.713, 4.315, 20.763], [3.383, 6.452, 20.614], [7.479, 8.655, 20.571], [3.382, 2.18, 20.613], [8.784, 6.582, 22.558], [4.436, 8.654, 22.492], [8.786, 2.056, 22.56], [4.555, 4.316, 22.462], [6.449, 6.667, 24.504], [2.126, 8.648, 24.525], [6.451, 1.964, 24.505], [2.177, 4.31, 24.343]]}, "structure_relaxed_in_r2scan": {"lattice_angstrom": [[8.672, 0.0, 0.0], [0.0, 8.672, 0.0], [-0.418, 2.15, 40.519]], "species": ["Bi", "Bi", "Bi", "Bi", "Bi", "Bi", "Bi", "Bi", "Sb", "Sb", "Sb", "Sb", "Ga", "Ga", "Ga", "Ga", "Sb", "Sb", "Sb", "Sb", "Ga", "Ga", "Ga", "Ga", "Sb", "Sb", "Sb", "Sb", "Ga", "Ga", "Ga", "Ga", "Sb", "Sb", "Sb", "Sb", "Ga", "Ga", "Ga", "Ga", "Sb", "Sb", "Sb", "Sb", "Ga", "Ga", "Ga", "Ga", "Sb", "Sb", "Sb", "Sb", "Ga", "Ga", "Ga", "Ga", "Sb", "Sb", "Sb", "Sb", "Ga", "Ga", "Ga", "Ga", "Sb", "Sb", "Sb", "Sb", "Ga", "Ga", "Ga", "Ga", "Bi", "Bi", "Bi", "Bi", "Bi", "Bi", "Bi", "Bi", "Bi", "Bi", "Bi", "Bi", "Bi", "Bi", "Bi", "Bi", "Bi", "Bi", "Bi", "Bi", "Bi", "Bi", "Bi", "Bi"], "cartesian_positions_angstrom": [[3.646, 4.299, -14.186], [3.643, 0.051, -14.188], [7.716, 2.174, -14.273], [8.184, 6.514, -13.866], [1.195, 3.984, -12.479], [1.194, 0.366, -12.478], [5.644, 2.17, -12.013], [5.776, 6.506, -11.948], [6.556, 0.017, -10.089], [6.556, 4.323, -10.089], [2.252, 7.963, -9.892], [2.252, 5.043, -9.889], [0.089, 4.405, -8.466], [0.091, 8.603, -8.468], [4.44, 8.631, -8.454], [4.442, 4.378, -8.453], [4.376, 6.504, -6.867], [4.319, 2.168, -6.958], [-0.047, 6.504, -6.865], [0.023, 2.167, -6.983], [6.504, 2.168, -5.366], [6.504, 6.504, -5.366], [2.168, 2.168, -5.366], [2.168, 6.504, -5.366], [6.504, 4.336, -3.833], [6.504, 8.672, -3.833], [2.168, 4.336, -3.833], [2.168, 8.672, -3.833], [0.0, 0.0, -2.3], [0.0, 4.336, -2.3], [4.336, 0.0, -2.3], [4.336, 4.336, -2.3], [0.0, 2.168, -0.766], [0.0, 6.504, -0.766], [4.336, 2.168, -0.766], [4.336, 6.504, -0.766], [2.168, 6.504, 0.766], [2.168, 2.168, 0.766], [6.504, 6.504, 0.766], [6.504, 2.168, 0.766], [2.168, 8.672, 2.3], [2.168, 4.336, 2.3], [6.504, 8.672, 2.3], [6.504, 4.336, 2.3], [4.336, 4.336, 3.833], [4.336, 0.0, 3.833], [0.0, 4.336, 3.833], [0.0, 0.0, 3.833], [4.336, 6.504, 5.366], [4.336, 2.168, 5.366], [0.0, 6.504, 5.366], [0.0, 2.168, 5.366], [6.507, 2.126, 6.901], [6.507, 6.544, 6.901], [2.167, 2.186, 6.928], [2.167, 6.483, 6.928], [6.526, 4.335, 8.342], [2.167, 8.671, 8.449], [2.175, 4.335, 8.496], [6.512, 8.671, 8.506], [4.444, 4.334, 9.936], [8.598, 4.334, 9.969], [4.306, 8.67, 10.03], [0.04, 8.67, 10.052], [4.336, 6.46, 11.522], [4.336, 2.208, 11.522], [8.621, 6.471, 11.565], [8.621, 2.196, 11.565], [2.144, 5.579, 12.803], [2.144, 3.086, 12.805], [6.448, 2.168, 13.157], [6.448, 6.493, 13.157], [7.001, 8.666, 14.825], [6.833, 4.33, 14.819], [2.692, 1.88, 15.221], [2.691, 6.775, 15.224], [4.285, 4.327, 16.477], [4.798, 8.663, 16.96], [0.224, 2.184, 16.901], [0.222, 6.468, 16.901], [1.377, 4.327, 18.816], [5.72, 6.335, 18.794], [1.268, 8.662, 18.78], [5.72, 2.318, 18.796], [7.69, 4.325, 20.748], [3.341, 6.457, 20.632], [7.436, 8.663, 20.505], [3.338, 2.191, 20.629], [8.701, 6.596, 22.561], [4.406, 8.661, 22.536], [8.702, 2.056, 22.562], [4.548, 4.323, 22.612], [6.347, 6.648, 24.442], [2.076, 8.659, 24.5], [6.348, 1.999, 24.444], [2.091, 4.326, 24.412]]}}], "notes_on_the_results": {"notes": ["at electron barriers under 0.20 eV the Fermi level is inside r²SCAN's own conduction band, whose electrons may hold the barrier up", "at hole barriers under −0.07 eV the Fermi level is inside r²SCAN's own valence band, whose holes may hold the barrier up", "the calculated gap is 0.2 to 0.4 eV narrower than the measured one"]}, "run_times": ["structure search with the learned potential PET-MAD (96 atoms): 456 s on 16 vCPUs (AMD EPYC).", "r²SCAN relaxation in our DFT code (96 atoms): 147 s on 16 vCPUs (AMD EPYC).", "r²SCAN single point in our DFT code (96 atoms): 514 s on 16 vCPUs (AMD EPYC)."]}